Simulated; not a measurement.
{"formula": "MnFe3Si8", "space_group": "P4/mmm", "property": "a calculation that gave no result", "of": {"calculation": "harmonic phonons", "settings": {"functional": "r2SCAN", "listed": true, "wide": true}}, "method": {"name": "harmonic phonons, for the crystal as relaxed in r²SCAN", "program": "dft"}, "notes": ["The remaining notes are on the crystal's structure and ground state.", "r²SCAN puts the magnetic metals Cr, Fe and Co too low in energy beside many of their compounds, so one that has been made can seem unstable, most of all where that element is among its competing phases.", "r²SCAN can give a metal moments that are too large, or that the real one lacks, and can choose the wrong order."], "caution": "Some of these results are doubtful; see the notes after them.", "structure": {"cell": {"a": 2.699, "c": 20.408}, "sites": [["Mn", "1a", 0, 0, 0], ["Fe", "1b", 0, 0, 0.5], ["Fe", "2g", 0, 0, 0.2508], ["Si", "2h", 0.5, 0.5, 0.0681], ["Si", "2h", 0.5, 0.5, 0.1831], ["Si", "2h", 0.5, 0.5, 0.318], ["Si", "2h", 0.5, 0.5, 0.4326]], "relaxed_in": "r²SCAN", "starting_structure": "a calculated one from the Materials Project"}, "ground_state": {"method": "r²SCAN", "program": "dft", "energy_above_hull_meV_per_atom": 67, "magnetic_order": "ferromagnetic", "kind_of_order_is_decided_in_this_method": false}, "notes_on_the_results": {"notes": ["Those differ slightly, which adds to the error of any difference between the runs, and can by itself fail a check.", "It was stopped before it finished.", "The remaining notes are on the crystal's structure and ground state.", "The magnetic order is undecided, since the lowest states are too close to rank with confidence."]}, "run_times": {"this_calculation": ["r²SCAN single point, 44 runs (spin-polarised): from 14 s (12 atoms, 1,024 k-points) to 17 min (24 atoms, 512 k-points) on 16 vCPUs, summing to 4.7 h.", "r²SCAN single point, 25 runs (48 atoms, 256 k-points, spin-polarised): 39 min to 3.5 h each on 16 vCPUs, summing to 44 h.", "r²SCAN single point, with its SCF unconverged, 15 runs (48 atoms, 256 k-points, spin-polarised): 72 min to 3.8 h each on 16 vCPUs, summing to 41 h.", "Together these used 1426 vCPU-hours."]}}